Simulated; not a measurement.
{"formula": "K2TcI6", "space_group": "P2_1/c", "property": "infrared spectrum", "method": {"name": "r²SCAN+rVV10, from the harmonic vibrations at Γ and the Born charges, with those charges from Berry phases, and with the electronic permittivity in HSE06", "program": "dft", "known_error": "In our tests of r²SCAN on 200 measured infrared and Raman lines of 41 crystals, half of the frequencies were within 1.6% and nine in ten within 7%, soft ones worst, but no intensity was compared with a measurement; none of those tests was on a magnet."}, "notes": ["In our tests HSE06's electronic permittivity was 5% below the measured one in MnO, and 7 to 25% below PBEsol+U's in four oxides.", "By symmetry, the optical modes are 12Ag + 12Bg, seen in Raman spectra alone; and 14Au + 13Bu, seen in infrared spectra alone.", "Only a few kinds of bond are examined in naming a mode's motion, so it may also stretch others.", "The lines are at their harmonic, transverse frequencies. Stability away from Γ wasn't calculated. Intensities are areas, averaged over directions and for a mole of the formula as it's written. A relative one has the largest as 100, and is null where symmetry forbids the line. Brackets give the direction of the field that is absorbed. Only the main shares of the kinetic energy are given.", "The values leave out spin–orbit coupling.", "The remaining notes are on the crystal's structure and ground state.", "Without a U, the gap in r²SCAN+rVV10 of a compound with moments on an open d shell can be several times too narrow.", "With spin–orbit coupling a gap in r²SCAN+rVV10 is usually too narrow, so it needn't be nearer the real one than the gap without.", "r²SCAN+rVV10 can choose the wrong magnetic order, or give one to a crystal that really has none."], "caution": "Some of these results are doubtful; see the notes after them.", "values": {"infrared_active_lines": 27, "strongest_line_cm-1": 189, "its_intensity_km_per_mol": 189, "total_intensity_km_per_mol": 864, "highest_polar_longitudinal_frequency_cm-1": 205, "lines": [{"frequency_cm-1": 27, "symmetry": "Au (∥ b)", "relative_intensity": 0, "raman_active": false, "kinetic_energy": "I 82%", "motion": "shifts TcI₆ groups"}, {"frequency_cm-1": 31, "symmetry": "Bu (⊥ b)", "relative_intensity": 0, "raman_active": false, "kinetic_energy": "I 81%", "motion": "shifts TcI₆ groups"}, {"frequency_cm-1": 32, "symmetry": "Ag", "relative_intensity": null, "raman_active": true, "kinetic_energy": "I 84%, K 16%", "motion": "turns TcI₆ groups"}, {"frequency_cm-1": 35, "symmetry": "Bg", "relative_intensity": null, "raman_active": true, "kinetic_energy": "I 92%", "motion": "turns TcI₆ groups"}, {"frequency_cm-1": 35, "symmetry": "Ag", "relative_intensity": null, "raman_active": true, "kinetic_energy": "I 99%", "motion": "turns TcI₆ groups"}, {"frequency_cm-1": 38, "symmetry": "Bg", "relative_intensity": null, "raman_active": true, "kinetic_energy": "I 97%", "motion": "turns TcI₆ groups"}, {"frequency_cm-1": 41, "symmetry": "Bg", "relative_intensity": null, "raman_active": true, "kinetic_energy": "I 97%", "motion": "turns TcI₆ groups"}, {"frequency_cm-1": 43, "symmetry": "Au (∥ b)", "relative_intensity": 0, "raman_active": false, "kinetic_energy": "I 82%", "motion": "shifts TcI₆ groups"}, {"frequency_cm-1": 44, "symmetry": "Ag", "relative_intensity": null, "raman_active": true, "kinetic_energy": "I 99%", "motion": "turns TcI₆ groups"}, {"frequency_cm-1": 51, "symmetry": "Au (∥ b)", "relative_intensity": 2, "raman_active": false, "kinetic_energy": "I 80%, K 17%", "motion": "bends TcI₆ groups"}, {"frequency_cm-1": 53, "symmetry": "Bu (⊥ b)", "relative_intensity": 0, "raman_active": false, "kinetic_energy": "I 90%", "motion": "bends TcI₆ groups"}, {"frequency_cm-1": 56, "symmetry": "Au (∥ b)", "relative_intensity": 0, "raman_active": false, "kinetic_energy": "I 85%", "motion": "bends TcI₆ groups"}, {"frequency_cm-1": 57, "symmetry": "Bu (⊥ b)", "relative_intensity": 0, "raman_active": false, "kinetic_energy": "I 97%", "motion": "bends TcI₆ groups"}, {"frequency_cm-1": 61, "symmetry": "Au (∥ b)", "relative_intensity": 0, "raman_active": false, "kinetic_energy": "I 98%", "motion": "bends TcI₆ groups"}, {"frequency_cm-1": 63, "symmetry": "Bu (⊥ b)", "relative_intensity": 5, "raman_active": false, "kinetic_energy": "I 85%", "motion": "bends TcI₆ groups"}, {"frequency_cm-1": 64, "symmetry": "Ag", "relative_intensity": null, "raman_active": true, "kinetic_energy": "I 53%, K 47%"}, {"frequency_cm-1": 65, "symmetry": "Ag", "relative_intensity": null, "raman_active": true, "kinetic_energy": "I 57%, K 43%", "motion": "bends TcI₆ groups"}, {"frequency_cm-1": 68, "symmetry": "Bg", "relative_intensity": null, "raman_active": true, "kinetic_energy": "I 69%, K 31%", "motion": "bends TcI₆ groups"}, {"frequency_cm-1": 71, "symmetry": "Bg", "relative_intensity": null, "raman_active": true, "kinetic_energy": "I 61%, K 39%", "motion": "bends TcI₆ groups"}, {"frequency_cm-1": 74, "symmetry": "Ag", "relative_intensity": null, "raman_active": true, "kinetic_energy": "I 88%", "motion": "bends TcI₆ groups"}, {"frequency_cm-1": 76, "symmetry": "Bu (⊥ b)", "relative_intensity": 18, "raman_active": false, "kinetic_energy": "K 55%, I 38%"}, {"frequency_cm-1": 78, "symmetry": "Au (∥ b)", "relative_intensity": 5, "raman_active": false, "kinetic_energy": "I 49%, K 43%"}, {"frequency_cm-1": 79, "symmetry": "Bu (⊥ b)", "relative_intensity": 15, "raman_active": false, "kinetic_energy": "K 45%, I 44%"}, {"frequency_cm-1": 82, "symmetry": "Bg", "relative_intensity": null, "raman_active": true, "kinetic_energy": "I 95%", "motion": "bends TcI₆ groups"}, {"frequency_cm-1": 82, "symmetry": "Au (∥ b)", "relative_intensity": 0, "raman_active": false, "kinetic_energy": "I 65%, K 25%", "motion": "bends TcI₆ groups"}, {"frequency_cm-1": 85, "symmetry": "Au (∥ b)", "relative_intensity": 5, "raman_active": false, "kinetic_energy": "I 71%, K 18%", "motion": "bends TcI₆ groups"}, {"frequency_cm-1": 89, "symmetry": "Bg", "relative_intensity": null, "raman_active": true, "kinetic_energy": "I 50%, K 50%"}, {"frequency_cm-1": 91, "symmetry": "Bu (⊥ b)", "relative_intensity": 1, "raman_active": false, "kinetic_energy": "I 86%", "motion": "bends TcI₆ groups"}, {"frequency_cm-1": 95, "symmetry": "Bu (⊥ b)", "relative_intensity": 9, "raman_active": false, "kinetic_energy": "I 62%, K 32%", "motion": "bends TcI₆ groups"}, {"frequency_cm-1": 95, "symmetry": "Au (∥ b)", "relative_intensity": 0, "raman_active": false, "kinetic_energy": "I 51%, K 44%"}, {"frequency_cm-1": 96, "symmetry": "Ag", "relative_intensity": null, "raman_active": true, "kinetic_energy": "I 54%, K 46%"}, {"frequency_cm-1": 98, "symmetry": "Au (∥ b)", "relative_intensity": 2, "raman_active": false, "kinetic_energy": "I 51%, K 46%"}, {"frequency_cm-1": 100, "symmetry": "Ag", "relative_intensity": null, "raman_active": true, "kinetic_energy": "K 55%, I 45%"}, {"frequency_cm-1": 102, "symmetry": "Bg", "relative_intensity": null, "raman_active": true, "kinetic_energy": "K 73%, I 27%"}, {"frequency_cm-1": 103, "symmetry": "Bu (⊥ b)", "relative_intensity": 18, "raman_active": false, "kinetic_energy": "I 56%, K 40%", "motion": "bends TcI₆ groups"}, {"frequency_cm-1": 112, "symmetry": "Ag", "relative_intensity": null, "raman_active": true, "kinetic_energy": "I 89%", "motion": "stretches Tc–I antisymmetrically"}, {"frequency_cm-1": 112, "symmetry": "Bg", "relative_intensity": null, "raman_active": true, "kinetic_energy": "I 96%", "motion": "stretches Tc–I antisymmetrically"}, {"frequency_cm-1": 113, "symmetry": "Ag", "relative_intensity": null, "raman_active": true, "kinetic_energy": "I 98%", "motion": "stretches Tc–I antisymmetrically"}, {"frequency_cm-1": 114, "symmetry": "Au (∥ b)", "relative_intensity": 30, "raman_active": false, "kinetic_energy": "K 71%, I 28%"}, {"frequency_cm-1": 114, "symmetry": "Ag", "relative_intensity": null, "raman_active": true, "kinetic_energy": "K 66%, I 34%"}, {"frequency_cm-1": 114, "symmetry": "Bu (⊥ b)", "relative_intensity": 29, "raman_active": false, "kinetic_energy": "K 76%, I 22%"}, {"frequency_cm-1": 119, "symmetry": "Bg", "relative_intensity": null, "raman_active": true, "kinetic_energy": "K 56%, I 44%"}, {"frequency_cm-1": 122, "symmetry": "Bg", "relative_intensity": null, "raman_active": true, "kinetic_energy": "I 73%, K 27%", "motion": "stretches Tc–I antisymmetrically"}, {"frequency_cm-1": 139, "symmetry": "Bg", "relative_intensity": null, "raman_active": true, "kinetic_energy": "I 100%", "motion": "stretches Tc–I symmetrically"}, {"frequency_cm-1": 143, "symmetry": "Ag", "relative_intensity": null, "raman_active": true, "kinetic_energy": "I 100%", "motion": "stretches Tc–I symmetrically"}, {"frequency_cm-1": 181, "symmetry": "Bu (⊥ b)", "relative_intensity": 80, "raman_active": false, "kinetic_energy": "Tc 75%, I 25%", "motion": "stretches Tc–I antisymmetrically"}, {"frequency_cm-1": 182, "symmetry": "Au (∥ b)", "relative_intensity": 14, "raman_active": false, "kinetic_energy": "Tc 73%, I 26%", "motion": "stretches Tc–I antisymmetrically"}, {"frequency_cm-1": 183, "symmetry": "Bu (⊥ b)", "relative_intensity": 28, "raman_active": false, "kinetic_energy": "Tc 72%, I 26%", "motion": "stretches Tc–I antisymmetrically"}, {"frequency_cm-1": 184, "symmetry": "Au (∥ b)", "relative_intensity": 94, "raman_active": false, "kinetic_energy": "Tc 75%, I 25%", "motion": "stretches Tc–I antisymmetrically"}, {"frequency_cm-1": 187, "symmetry": "Au (∥ b)", "relative_intensity": 0, "raman_active": false, "kinetic_energy": "Tc 72%, I 27%", "motion": "stretches Tc–I antisymmetrically"}, {"frequency_cm-1": 189, "symmetry": "Bu (⊥ b)", "relative_intensity": 100, "raman_active": false, "kinetic_energy": "Tc 75%, I 25%", "motion": "stretches Tc–I antisymmetrically"}]}, "structure": {"cell": {"a": 7.715, "b": 7.965, "c": 13.52, "beta": 124.19}, "sites": [["K", "4e", 0.2777, 0.0705, 0.7508], ["Tc", "2a", 0, 0, 0], ["I", "4e", 0.1696, 0.501, 0.7408], ["I", "4e", 0.2216, 0.7128, 0.0288], ["I", "4e", 0.3259, 0.1943, 0.0361]], "relaxed_in": "r²SCAN+rVV10", "starting_structure": "a measured one from the Crystallography Open Database"}, "ground_state": {"method": "r²SCAN+rVV10", "program": "dft", "energy_above_hull_meV_per_atom": 0, "magnetic_order": "antiferromagnetic"}, "notes_on_the_results": {"notes": ["The second strongest line, at 184 cm⁻¹, is 94% as strong as the strongest, so a small error could make them change places.", "The Born charges, as means over directions and each element's atoms, are 1.24 for K, 3.71 for Tc and −1.03 for I. A line's dipole needn't follow from the mean Born charges, since their principal values run from −2.12 to −0.43 for I.", "The remaining notes are on the crystal's structure and ground state.", "An estimate puts this formula's other structure higher. It rests on a stored DFT result in the DFT code's r²SCAN, shifted by a fit to the scale of the DFT code's r²SCAN+rVV10. Only the shift depends on a structure that a learned potential relaxed.", "The ground state's band edges weren't searched for again with spin–orbit coupling, so its gap with that may be too wide."]}, "run_times": {"this_property": ["r²SCAN+rVV10 finite-difference Γ-point phonons with their ground state (18 atoms, 36 k-points, spin-polarised): 24 min on 16 vCPUs (Intel Xeon).", "r²SCAN+rVV10 single point with Berry-phase polarisation, 28 runs (18 atoms, 100 k-points, spin-polarised): 61 s to 3.4 min each on 16 vCPUs, summing to 58 min.", "HSE06 single point (18 atoms, 18 k-points, spin-polarised): 82 s on 16 vCPUs (Intel Xeon).", "HSE06 DFPT permittivity and Born charges with their ground state (18 atoms, 18 k-points, further k-points of its own for the field's response, spin-polarised): 82 min on 32 vCPUs (Intel Xeon).", "Together these used 66 vCPU-hours."]}}